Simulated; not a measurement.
{"formula": "Cu2CdGeSe4", "space_group": "Pmn2_1", "property": "point defect", "of": {"defect": "Li on Cd's site"}, "method": {"name": "HSE06 supercell at one k-point, with the atoms held where r²SCAN left them after a search in PBEsol, and corrected for its size", "program": "VASP 6.6.1, with our DFT code for the band gap and the permittivities, and pydefect 0.10.1 for the correction"}, "notes": ["Charges from +1 to −1 were calculated, in a supercell of 48 atoms whose images lie 9.6 Å apart. There, at one mean-value k-point, away from Γ, VASP relaxed eight defect structures with PBEsol, and then, with r²SCAN, the best at each charge that the defect held. A relaxation stops, often at its first step in the second functional, once it is predicted to gain under 4 meV more in the first or 8 meV in the second, and that gain is counted. One that runs out of steps may have up to 50 meV left. The size correction (after Kumagai and Oba) uses a static permittivity of 12.0 to 12.6 by axis, from our DFT code's perturbation theory with r²SCAN. That functional gives this crystal a direct gap of only 0.21 eV, so the permittivity is a rough one, from a coarse k-mesh that avoids the points of high symmetry.", "Only the nearest neighbours are listed, so longer bonds may be left out.", "A shallow level's depth isn't the hybrid's own, since the model takes its mass and permittivity from the study in r²SCAN.", "The remaining notes are on the crystal's structure and ground state.", "r²SCAN puts Cu's and Ag's filled d levels too high, so such a compound's gap is typically 0.6 to 1.1 eV too narrow, and can close."], "caution": "Some of these results are doubtful; see the notes after them.", "structure": {"cell": {"a": 8.102, "b": 6.891, "c": 6.62}, "sites": [["Cu", "4b", 0.2486, 0.1723, 0], ["Cd", "2a", 0, 0.3446, 0.4961], ["Ge", "2a", 0, 0.6745, 0.995], ["Se", "2a", 0, 0.3389, 0.8984], ["Se", "2a", 0, 0.7048, 0.3575], ["Se", "4b", 0.2336, 0.8463, 0.8627]], "relaxed_in": "r²SCAN", "starting_structure": "a calculated one from the Open Quantum Materials Database"}, "values": {"host_band_gap_eV": 0.94, "stable_charges": [0, -1], "transition_levels": [{"charges": "0/-1", "above_valence_band_eV": 0.05, "below_conduction_band_eV": 0.89, "kind": "shallow acceptor"}]}, "ground_state": {"method": "r²SCAN", "program": "our DFT code", "energy_above_hull_meV_per_atom": 6, "magnetic_order": "none"}, "notes_on_the_results": {"notes": ["VASP then ran HSE06 on two of the defect's structures and on the perfect cell, with the atoms held. Those are the states that were stable in r²SCAN or might become so, and the hybrid hasn't tested any other charge. The valence-band top is the perfect cell's highest level, moved by r²SCAN's step from its k-point to the true top, and the gap of 0.9 eV is HSE06's by our DFT code.", "As the Fermi level rises through the gap, the defect's charge goes from 0 to −1. (0/−1) is shallow: no deeper state of its hole was found, and a hydrogen-like model with a calculated band mass of 0.56 free-electron masses binds it by roughly 0.05 eV. No positive state was found to be stable in the gap.", "Counting from the valence-band top, the study from r²SCAN's energies, in the same gap, has (0/−1) shallow, about 0.05 eV from the valence-band top by a hydrogen-like model.", "At a charge of −1, it has 4 Se at 2.55 to 2.61 Å, where Cd had 4 Se at 2.65 to 2.68 Å.", "In HSE06 some of the charge is in a band at a charge of 0, so that state is left out.", "These further numbers aren't settled. A state at a charge of 0 isn't counted, since some of the charge is in a band. If it is counted, then by HSE06's own states, at 0 and −1, (0/−1) lies 0.09 eV above the valence-band top. The energy of so spread a hole depends on the cell. At its one k-point, the perfect crystal's highest filled level lies 0.21 eV below the valence-band top, and the hole gains up to 0.12 eV by exchange with itself.", "Another form of this crystal is 3 meV per atom lower, so this one may be unstable to a distortion that this supercell can't hold."], "on_the_method": {"known_error": "Only two deep acceptors' levels were checked, which were 0.06 and 0.13 eV deeper than measured."}}, "run_times": {"this_property": ["Our DFT code, r²SCAN single point (16 atoms, 36 k-points): 26 s on 4 vCPUs (AMD EPYC).", "Our DFT code, HSE06 single point, 2 runs (16 atoms, 54 k-points): 4.3 to 4.7 min each on 16 vCPUs (AMD EPYC).", "Our DFT code, HSE06 single point with band energies (16 atoms, 54 k-points, bands at 4 k-points): 7.3 min on 16 vCPUs (AMD EPYC).", "Our DFT code, r²SCAN single point with band energies (16 atoms, 54 k-points, bands at 4 k-points): 33 s on 4 vCPUs (AMD EPYC).", "Our DFT code, r²SCAN DFPT permittivity and Born charges with their ground state (16 atoms, 36 k-points): 11 min on 16 vCPUs (AMD EPYC).", "Our DFT code, r²SCAN DFPT Γ-point phonons with their ground state (16 atoms, 36 k-points): 98 min on 16 vCPUs (AMD EPYC).", "pydefect, finite-size charge corrections, 8 runs: 2 to 3 s each on 4 vCPUs, summing to 18 s.", "Its runs, timed or not, include those on the perfect crystal, and the semilocal search for the defect's structures."]}}